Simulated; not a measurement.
{"material": "amorphous SiO₂/largely crystalline HfO₂ with an oxide layer of 50% Rb and 50% Sr, at 10.9×10¹⁴ cations/cm²", "family": "thinner and thicker dipole layers between amorphous silica and largely crystalline hafnia", "design": {"dopant": "Rb", "codopant": "Sr", "share": 50, "cations": 12}, "added_cations_1e14_per_cm2": {"Rb": 5.44, "Sr": 5.44}, "method": "Learned potentials made this structure. NEP89 quenched the two films, and PET-MAD relaxed them, and then, with every mass set to 25 u, melted the middle of the stack at 5000 K, held it at 3200 K for 4.5 ps, cooled it to 1400 K in 9 ps and then to 100 K, and relaxed it. r²SCAN at 500 eV (PAW, Γ point, dipole correction) then relaxed it for up to 12 steps, towards 0.12 eV/Å. Atoms tagged 0 stayed where the potentials put them, and those tagged 2 moved as one body. The undoped stacks' and crystalline oxides' values were calculated beforehand in the DFT code, with the same PAW files. A threshold shift is the vacuum step of a blank, which is the same stack with a layer of HfO₂, less this stack's. The blank's layer has as many cations as this one. What HSE06 adds to the blank is taken from a blank with eight. No cell was tested for whether bonds still join the silica to the hafnia.", "check_against_measurements": "At this dose the method failed its check. With La, Al and Y, mean shifts from the blank were 0.37 V off, where predicting no shift gives 0.29, though the three came out in the measured order. From the stack with no layer, which wasn't the check's zero, they were 0.20 V off. The measured values were interpolated or scaled from other doses, and the other elements and quantities are unchecked at this one. No measured shift was compared for Rb. Measured with Sr alone, in other stacks: the most negative of five caps of unknown dose (Kirsch et al., Applied Physics Letters, 2008), whose shifts were 0.25 to 0.6 V in size (Sivasubramani et al., VLSI Symposium 2007).", "limits": "There is no silicon channel, gate metal or fixed charge, and the layer was put at the interface by hand. The potentials have no explicit long-range electrostatics. PET-MAD's energies favour large dipoles more than r²SCAN's do, so it probably exaggerates differences between layers. The slab's free faces can set its gap. The melt's height is fixed by an assumed volume for each oxide, which the added thickness mostly repeats.", "note": "This is one small glass. Its step scatters from glass to glass by 0.6 to 1.2 V, depending on the layer, so only the mean of many is a prediction. A state's shares are as the DFT code divides it among the atoms, and another division would give other shares.", "zero_of_the_shifts": "The blank only adds HfO₂ to HfO₂, which should shift nothing, yet its vacuum step lies 0.41 ± 0.05 V from that of the stack with no layer, for an unknown cause. So the zero of these shifts is unsure by about that much, and those from the blank were mostly more negative than the measured ones.", "threshold_shift_of_all_cells_V": {"mean": -2.36, "standard_error": 0.113, "cells": 120, "mean_from_the_stack_with_no_layer": -1.944}, "r2SCAN": {"vacuum_step_hafnia_less_silica_eV": -1.527, "slab_gap_eV": 2.889, "highest_filled_state_shares": {"Si": 0.0, "O": 0.9, "Hf": 0.0, "Rb": 0.03, "Sr": 0.07}, "lowest_empty_state_shares": {"Si": 0.0, "O": 0.4, "Hf": 0.6, "Rb": 0.0, "Sr": 0.0}, "threshold_shift_V": -0.131, "largest_force_left_eV_per_angstrom": 0.096, "dopants": {"Rb": {"effective_coordination_number": 5.31, "oxygen_bond_angstrom": 2.918, "share_of_its_oxygens_on_Si": 0.67, "share_of_its_oxygens_on_Hf": 0.44}, "Sr": {"effective_coordination_number": 4.77, "oxygen_bond_angstrom": 2.469, "share_of_its_oxygens_on_Si": 0.52, "share_of_its_oxygens_on_Hf": 0.52}}, "Si_O_Si_bridges": 41, "oxygens_on_one_Si": 14, "O_O_bonds": 0}, "structure_from_the_learned_potentials": {"cell_angstrom": [10.5, 10.5, 31.0], "elements": "Si O Si Si Si O O O O Si O O Si O O O O O Si O O Si O O Si Si O Si O Si O O O O Si O O Si O Si O O O Si Si O Si Si Si O Si O O O Si O O O O O O O O Si O O O O O Si O O Hf O Hf O O O O O O Hf O O O Hf Hf O Hf O O Hf Hf Hf O O Hf O Hf O O Hf Hf Hf O Hf O O O Hf O O Hf Hf Hf O O O O O O Hf O O Hf O O O O O O O O O O Hf O O Hf Hf O O O O O Rb Sr Sr O O Sr O Rb Rb O Rb Rb Sr O O Sr O Rb Sr O", "tags": "000010011100010000011100110110011101101110000110110000111001101111001000221212122212212122222111211121122122221122122121122111222221111112111111111111111111111111111", "positions_angstrom": [[8.664, 9.329, 6.48], [10.185, 8.838, 6.42], [7.684, 6.596, 6.334], [7.259, 2.282, 8.76], [7.893, 9.035, 11.848], [2.057, 10.131, 6.402], [5.978, 1.662, 7.966], [2.805, 5.404, 11.488], [9.121, 8.142, 12.489], [2.773, 2.343, 9.372], [9.453, 3.037, 5.487], [3.985, 9.291, 7.877], [4.941, 5.082, 6.507], [10.273, 0.031, 9.712], [10.035, 4.465, 7.736], [1.264, 8.725, 8.465], [8.048, 9.364, 8.001], [1.68, 3.224, 8.533], [7.469, 8.053, 8.8], [3.038, 9.18, 18.391], [3.601, 7.269, 9.707], [10.162, 6.486, 18.248], [6.226, 5.941, 5.99], [8.746, 0.332, 5.87], [5.259, 4.362, 9.407], [3.97, 6.405, 11.029], [8.416, 2.32, 7.644], [7.609, 1.588, 11.716], [4.18, 3.194, 9.613], [5.539, 1.998, 6.42], [4.389, 0.881, 6.15], [0.492, 6.346, 12.315], [1.066, 8.949, 11.408], [7.426, 1.424, 10.081], [3.386, 0.126, 7.191], [2.332, 1.914, 10.818], [0.549, 4.816, 10.229], [2.026, 5.938, 6.354], [10.11, 7.662, 10.073], [4.867, 9.008, 12.153], [6.782, 3.789, 9.247], [6.88, 1.986, 5.497], [7.811, 8.13, 5.732], [4.512, 8.522, 9.178], [0.859, 4.606, 8.65], [8.657, 2.756, 11.972], [4.342, 10.155, 18.122], [1.22, 8.806, 6.844], [1.247, 4.977, 11.742], [5.244, 5.382, 10.697], [9.922, 4.499, 6.107], [8.8, 5.603, 5.711], [1.813, 5.718, 7.955], [5.887, 7.891, 8.659], [10.484, 7.733, 11.674], [1.118, 3.758, 12.719], [6.465, 8.875, 12.58], [4.932, 5.23, 8.11], [3.539, 5.602, 5.888], [3.847, 1.18, 18.056], [8.744, 5.724, 18.659], [0.9, 5.006, 5.59], [4.755, 9.416, 10.54], [0.43, 9.125, 9.778], [8.347, 0.087, 12.0], [7.67, 8.328, 10.38], [4.967, 3.49, 6.196], [1.839, 7.519, 6.101], [9.842, 7.278, 16.874], [8.409, 1.913, 6.073], [7.998, 6.759, 7.948], [3.024, 1.074, 8.434], [6.194, 5.253, 23.987], [7.306, 3.503, 23.697], [4.555, 10.371, 21.456], [10.027, 0.0, 23.499], [3.519, 5.098, 21.323], [7.637, 1.754, 25.511], [4.31, 2.556, 14.909], [4.828, 1.75, 25.463], [10.026, 3.496, 23.495], [3.53, 10.5, 25.086], [3.344, 8.642, 21.644], [2.058, 10.499, 23.694], [7.308, 0.005, 23.698], [1.973, 8.865, 20.123], [0.942, 1.75, 23.976], [6.02, 5.304, 21.867], [0.944, 8.75, 23.979], [2.386, 8.751, 25.509], [2.385, 1.753, 25.502], [8.782, 3.5, 25.084], [0.944, 5.249, 23.977], [10.317, 3.471, 21.343], [1.226, 1.77, 17.383], [8.137, 7.308, 20.935], [6.195, 8.754, 23.985], [5.892, 8.78, 21.818], [10.015, 6.854, 21.413], [5.377, 10.042, 19.49], [4.778, 0.003, 23.503], [4.396, 6.893, 21.366], [2.458, 4.961, 19.388], [8.781, 0.002, 25.086], [7.639, 5.251, 25.513], [2.026, 1.67, 19.11], [10.08, 1.751, 25.456], [4.828, 5.252, 25.462], [2.056, 7.0, 23.695], [6.192, 1.753, 23.986], [0.997, 3.401, 19.73], [9.058, 2.05, 20.728], [3.531, 6.999, 25.087], [3.528, 3.5, 25.086], [9.97, 0.277, 21.276], [10.025, 6.999, 23.495], [4.828, 8.75, 25.459], [0.62, 0.02, 19.666], [2.385, 5.25, 25.508], [0.799, 1.74, 21.933], [5.588, 1.672, 21.7], [8.784, 7.0, 25.087], [7.638, 8.756, 25.513], [8.289, 10.091, 20.433], [4.873, 3.577, 21.236], [0.805, 5.341, 21.816], [4.777, 7.0, 23.502], [10.08, 5.248, 25.452], [4.777, 3.5, 23.504], [2.057, 3.502, 23.691], [10.08, 8.745, 25.455], [7.927, 9.21, 15.312], [7.347, 8.436, 18.113], [2.848, 6.972, 19.861], [3.511, 3.081, 19.832], [7.881, 7.67, 16.386], [8.878, 4.944, 21.282], [7.306, 7.004, 23.703], [7.011, 8.671, 20.015], [7.332, 5.47, 20.152], [5.005, 9.601, 16.787], [0.498, 8.739, 21.769], [5.738, 6.894, 19.797], [3.598, 5.02, 17.835], [4.156, 10.018, 13.142], [9.724, 10.298, 17.272], [3.971, 1.941, 12.606], [6.314, 0.468, 15.066], [6.497, 6.33, 16.067], [4.37, 7.416, 12.224], [4.69, 7.136, 17.517], [6.3, 1.714, 12.607], [9.461, 3.421, 17.01], [8.385, 5.303, 10.846], [0.886, 5.464, 18.086], [1.974, 4.218, 15.448], [2.64, 0.131, 15.491], [0.148, 1.503, 11.535], [0.135, 7.487, 19.514], [6.264, 3.816, 19.738], [5.018, 3.134, 17.098], [7.126, 1.909, 17.01], [6.306, 4.522, 13.869], [7.132, 1.558, 19.332], [2.901, 0.295, 20.523]]}, "structure_after_r2SCAN": {"cell_angstrom": [10.5, 10.5, 31.0], "elements": "Si O Si Si Si O O O O Si O O Si O O O O O Si O O Si O O Si Si O Si O Si O O O O Si O O Si O Si O O O Si Si O Si Si Si O Si O O O Si O O O O O O O O Si O O O O O Si O O Hf O Hf O O O O O O Hf O O O Hf Hf O Hf O O Hf Hf Hf O O Hf O Hf O O Hf Hf Hf O Hf O O O Hf O O Hf Hf Hf O O O O O O Hf O O Hf O O O O O O O O O O Hf O O Hf Hf O O O O O Rb Sr Sr O O Sr O Rb Rb O Rb Rb Sr O O Sr O Rb Sr O", "tags": "000010011100010000011100110110011101101110000110110000111001101111001000221212122212212122222111211121122122221122122121122111222221111112111111111111111111111111111", "positions_angstrom": [[8.664, 9.329, 6.48], [10.185, 8.838, 6.42], [7.684, 6.596, 6.334], [7.259, 2.282, 8.76], [7.879, 8.989, 11.854], [2.057, 10.131, 6.402], [5.978, 1.662, 7.966], [2.762, 5.361, 11.397], [9.114, 8.102, 12.481], [2.76, 2.338, 9.364], [9.453, 3.037, 5.487], [3.985, 9.291, 7.877], [4.941, 5.082, 6.507], [10.251, 0.032, 9.671], [10.035, 4.465, 7.736], [1.264, 8.725, 8.465], [8.048, 9.364, 8.001], [1.68, 3.224, 8.533], [7.469, 8.053, 8.8], [2.668, 8.833, 18.087], [3.596, 7.259, 9.676], [9.814, 6.16, 17.948], [6.226, 5.941, 5.99], [8.746, 0.332, 5.87], [5.246, 4.343, 9.397], [3.94, 6.366, 10.984], [8.416, 2.32, 7.644], [7.556, 1.511, 11.727], [4.169, 3.174, 9.614], [5.539, 1.998, 6.42], [4.389, 0.881, 6.15], [0.512, 6.358, 12.295], [1.036, 8.966, 11.394], [7.51, 1.428, 10.071], [3.386, 0.126, 7.191], [2.264, 1.881, 10.78], [0.476, 4.825, 10.204], [2.026, 5.938, 6.354], [10.106, 7.661, 10.055], [4.836, 8.933, 12.123], [6.772, 3.776, 9.261], [6.88, 1.986, 5.497], [7.811, 8.13, 5.732], [4.512, 8.522, 9.178], [0.859, 4.606, 8.65], [8.526, 2.713, 12.121], [3.978, 9.799, 17.831], [1.22, 8.806, 6.844], [1.205, 4.978, 11.694], [5.225, 5.359, 10.685], [9.922, 4.499, 6.107], [8.8, 5.603, 5.711], [1.813, 5.718, 7.955], [5.887, 7.891, 8.659], [10.476, 7.732, 11.654], [1.008, 3.74, 12.624], [6.426, 8.818, 12.526], [4.932, 5.23, 8.11], [3.539, 5.602, 5.888], [3.499, 0.828, 17.777], [8.364, 5.435, 18.325], [0.9, 5.006, 5.59], [4.724, 9.41, 10.535], [0.412, 9.131, 9.764], [8.34, 0.039, 12.006], [7.676, 8.306, 10.376], [4.967, 3.49, 6.196], [1.839, 7.519, 6.101], [9.545, 6.963, 16.574], [8.409, 1.913, 6.073], [7.998, 6.759, 7.948], [3.024, 1.074, 8.434], [5.799, 4.889, 23.673], [6.911, 3.139, 23.382], [4.178, 10.005, 21.148], [9.632, -0.363, 23.185], [3.171, 4.751, 21.019], [7.241, 1.39, 25.196], [4.065, 2.327, 14.76], [4.432, 1.387, 25.148], [9.631, 3.132, 23.18], [3.135, 10.136, 24.771], [2.971, 8.288, 21.339], [1.663, 10.136, 23.379], [6.912, -0.358, 23.383], [1.606, 8.497, 19.816], [0.547, 1.386, 23.662], [5.661, 4.955, 21.548], [0.549, 8.387, 23.664], [1.99, 8.388, 25.194], [1.99, 1.389, 25.187], [8.387, 3.137, 24.769], [0.549, 4.885, 23.662], [9.952, 3.103, 21.022], [0.894, 1.434, 17.086], [7.754, 6.932, 20.648], [5.8, 8.391, 23.671], [5.5, 8.4, 21.518], [9.632, 6.489, 21.104], [5.004, 9.67, 19.2], [4.383, -0.36, 23.188], [4.038, 6.553, 21.043], [2.092, 4.609, 19.12], [8.386, -0.361, 24.771], [7.243, 4.888, 25.198], [1.669, 1.304, 18.816], [9.684, 1.388, 25.141], [4.433, 4.888, 25.147], [1.661, 6.637, 23.38], [5.796, 1.39, 23.672], [0.643, 3.038, 19.425], [8.742, 1.684, 20.339], [3.135, 6.636, 24.772], [3.133, 3.137, 24.771], [9.622, -0.096, 20.958], [9.63, 6.636, 23.181], [4.433, 8.386, 25.144], [0.248, -0.352, 19.337], [1.99, 4.886, 25.193], [0.428, 1.378, 21.625], [5.216, 1.312, 21.401], [8.389, 6.637, 24.772], [7.243, 8.393, 25.198], [7.883, 9.738, 20.273], [4.515, 3.221, 20.927], [0.433, 4.979, 21.496], [4.382, 6.637, 23.188], [9.685, 4.885, 25.137], [4.382, 3.137, 23.189], [1.662, 3.138, 23.376], [9.685, 8.382, 25.14], [7.643, 8.862, 15.056], [7.094, 8.199, 17.852], [2.483, 6.62, 19.564], [3.15, 2.715, 19.552], [7.567, 7.349, 16.153], [8.518, 4.572, 20.923], [6.911, 6.64, 23.388], [6.654, 8.318, 19.734], [6.957, 5.124, 19.826], [4.66, 9.25, 16.508], [0.127, 8.384, 21.465], [5.38, 6.555, 19.453], [3.25, 4.674, 17.595], [4.101, 9.902, 13.124], [9.388, 10.004, 16.916], [3.878, 1.775, 12.514], [6.024, 0.141, 14.897], [6.162, 6.028, 15.845], [4.32, 7.361, 12.192], [4.279, 6.793, 17.154], [6.182, 1.518, 12.504], [9.144, 3.058, 16.87], [8.314, 5.31, 10.948], [0.517, 5.114, 17.817], [1.709, 3.894, 15.298], [2.3, -0.078, 15.18], [0.055, 1.586, 11.425], [-0.233, 7.147, 19.224], [5.906, 3.45, 19.431], [4.725, 2.815, 16.937], [6.829, 1.551, 16.792], [6.249, 4.122, 13.847], [6.768, 1.171, 19.086], [2.527, -0.069, 20.226]]}, "run_times": ["melt and quench of 2 cells with the learned potential PET-MAD, 64 runs (165 atoms): 2,137 to 5,387 s each on 4 vCPUs (AMD EPYC, Intel Xeon).", "r²SCAN relaxation, 121 runs (165 atoms): 129 to 1,321 s each on 16 vCPUs (AMD EPYC, Intel Xeon).", "HSE06 single point, 4 runs (165 atoms): 450 to 978 s each on 16 vCPUs (AMD EPYC, Intel Xeon)."]}